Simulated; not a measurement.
{"formula": "Sc4CSb2", "space_group": "I4/mmm", "property": "Bader charges", "method": {"name": "r²SCAN, with Bader's analysis of the density", "program": "our DFT code", "known_error": "In our tests on over 100 crystals, our DFT code's and VASP's mean charges of an element differed by 0.01 e in the median, and by about 0.3 e at most, in perchlorates, where our DFT code's match a calculation with all the electrons."}, "notes": ["A Bader charge is not an oxidation state: in a salt it's usually smaller, and in an alloy it also counts how the atoms share the space.", "Our own script averages the atoms' charges, and gives any maximum of the density on a bond between two like atoms of a non-metal or metalloid to those atoms.", "Electrons between the atoms, as in an electride, count as an atom's unless the density has a maximum there.", "The values leave out spin–orbit coupling."], "caution": "The crystal's structure or ground state is in some doubt; see the notes after the results.", "values": {"mean_charges_e": {"Sc": 1.53, "C": -2.29, "Sb": -1.91}, "mean_basin_volumes_Å3": {"Sc": 11.9, "C": 16.5, "Sb": 41.2}}, "structure": {"cell": {"a": 4.441, "c": 14.855}, "sites": [["Sc", "4c", 0, 0.5, 0], ["Sc", "4e", 0, 0, 0.1542], ["C", "2a", 0, 0, 0], ["Sb", "4e", 0, 0, 0.3555]], "relaxed_in": "r²SCAN", "starting_structure": "a calculated one from the Open Quantum Materials Database"}, "ground_state": {"method": "r²SCAN", "program": "our DFT code", "energy_above_hull_meV_per_atom": 0, "magnetic_order": "ferromagnetic", "kind_of_order_is_decided_in_this_method": false}, "notes_on_the_results": {"notes": ["The remaining notes are on the crystal's structure and ground state.", "The magnetic order is undecided, since the lowest states are too close to rank with confidence. DFT often gives a metal weak moments that the real one lacks, so this one's may not be real."]}, "run_times": {"this_property": ["Our DFT code, r²SCAN single point with Bader charges (7 atoms, 800 k-points, spin-polarised): 57 s on 4 vCPUs (AMD EPYC)."]}}